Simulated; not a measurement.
{"formula": "In4As3Te", "space_group": "I-42m", "property": "surface energy and work function", "of": {"face": "(1 0 1)", "termination": "half a plane of As, with In at 0.55 Å beneath it as cut"}, "method": {"name": "r²SCAN+rVV10 on a slab", "program": "dft", "known_error": "In our r²SCAN tests, work functions were 0.2 eV too low on average and up to 0.7 (37 faces of 16 crystals), and five elements' mean surface energies within 21% of measurement; compounds' are untested."}, "notes": ["The surface stress is rough: in our test on one face of a metal, it went from 0.8 to 1.9 N/m with the mesh and the thickness.", "The cut leaves half of one plane on each side, and a face that ends in a whole plane can have very different values.", "The cut breaks 9.1 In–As (2.66 Å) bonds per nm², for the two new faces together.", "The slab is bare and stoichiometric. A learned potential (PET-OMat) chose its cut and starting positions, from which r²SCAN+rVV10 relaxed it. A reconstruction may have been missed, and no other thickness was tried.", "The values leave out spin–orbit coupling."], "caution": "Some of these results are doubtful; see the notes after them.", "values": {"surface_energy_J_per_m2": 0.55, "work_function_eV": 3.89, "tensile_surface_stress_averaged_over_directions_N_per_m": 1.4, "outer_atoms_move_out_from_slab_middle_A": {"As": -0.51}}, "structure": {"cell": {"a": 6.282, "c": 12.569}, "sites": [["In", "8i", 0.2311, 0.2311, 0.134], ["As", "2a", 0, 0, 0], ["As", "4d", 0, 0.5, 0.25], ["Te", "2b", 0, 0, 0.5]], "relaxed_in": "r²SCAN+rVV10", "starting_structure": "a calculated one from the Alexandria database", "slab": {"atoms": 48, "thickness_A": 16.9, "surface_cell": {"a": 6.28, "b": 14.05, "gamma": 90.0}}}, "ground_state": {"method": "r²SCAN+rVV10", "program": "dft", "energy_above_hull_meV_per_atom": 109, "magnetic_order": "none"}, "notes_on_the_results": {"notes": ["Relaxing forms new As–As bonds of 2.55 Å.", "It moves In atoms by up to 1.5 Å, so the values are of a face that has rearranged, and may no longer end as it was cut.", "Another cut of this face gives 0.45 J/m², as the mean of its two sides.", "Another cut of this face gives 0.49 J/m², as the mean of its two sides."]}, "run_times": {"this_property": ["The learned potential PET-OMat, first guess at the structure, which DFT may not use (8 atoms): 9 s on 4 vCPUs (AMD EPYC).", "The learned potential PET-OMat, screening and relaxations of candidate slabs, 4 runs (at most 112 atoms): from 52 s (1 face) to 5.6 min (12 faces) on 16 vCPUs, summing to 9.0 min.", "r²SCAN+rVV10 relaxation in a fixed cell, 7 runs (cell with vacuum): from 29 s (16 atoms, 36 k-points, 7 steps) to 4.3 min (48 atoms, 20 k-points, 7 steps) on 16 vCPUs (AMD EPYC), summing to 19 min.", "r²SCAN+rVV10 single point, 13 runs: from 30 s (8 atoms, 891 k-points) to 2.7 min (48 atoms, 40 k-points, cell with vacuum) on 16 vCPUs (AMD EPYC), summing to 17 min.", "r²SCAN+rVV10 single point with band energies, 2 runs (cell with vacuum): 44 s (16 atoms, 81 k-points, bands at 13 k-points) and 95 s (32 atoms, 45 k-points, bands at 14 k-points) on 16 vCPUs (AMD EPYC).", "Together these used 13 vCPU-hours.", "These runs were for 7 cuts of its faces together."]}}